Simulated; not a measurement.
{"formula": "GaSb", "space_group": "F-43m", "property": "core-level binding energy in X-ray photoemission", "of": {"line": "Ga 2p3/2"}, "method": {"name": "HSE06 without the valence electrons' spin–orbit coupling, with a core electron taken out of one atom in a supercell of 32 atoms, and the valence electrons relaxed (ΔSCF)", "program": "dft", "known_error": "In our tests without moments, this calculation in HSE06 put 15 measured lines of elements past Ti too low by 0.4 to 2.8 eV, so only differences between one element's crystals should be set against measurements."}, "notes": ["The hole leaves the supercell charged. The DFT code adds 0.14 eV for its periodic images, with the electrons' permittivity of 15.2 that it gives in r²SCAN.", "Counted from the valence band's top, an energy tells as much of that top as of the atom's charge, and a spectrum that is counted from the Fermi level would lie higher.", "If the valence band's top is mainly of the p states of Sb, spin–orbit coupling would raise it, and the energy with it, by tenths of an eV.", "The energies are the calculation's own, with no measured line to set their scale. In the supercell, the DFT code's search for a lower state of the electrons was off. Satellites, vibrations and surfaces are left out.", "The remaining notes are on the crystal's structure and ground state.", "Without spin–orbit coupling, a narrow gap in r²SCAN+rVV10 of a compound of Sb, Te, Hg or Tl can be too wide as well as too narrow.", "With spin–orbit coupling a gap in r²SCAN+rVV10 is usually too narrow, so it needn't be nearer the real one than the gap without."], "structure": {"cell": {"a": 6.104}, "sites": [["Ga", "4a", 0, 0, 0], ["Sb", "4c", 0.25, 0.25, 0.25]], "relaxed_in": "r²SCAN+rVV10", "starting_structure": "a calculated one from the Materials Project"}, "values": {"binding_energy_from_the_valence_band_top_eV": 1113.93, "counted_from": "the valence band's top"}, "ground_state": {"method": "r²SCAN+rVV10", "program": "dft", "energy_above_hull_meV_per_atom": 0, "magnetic_order": "none"}, "notes_on_the_results": {"notes": ["The same calculation in plain r²SCAN gives 1119.50 eV. Part of that difference is the core's own, and alike in all of the element's crystals."]}, "run_times": {"this_property": ["HSE06 single point (2 atoms, 128 k-points): 5 s on 16 vCPUs (AMD EPYC).", "r²SCAN DFPT permittivity and Born charges with their ground state (2 atoms, 8×8×8 k-mesh, 8×8×8 k-mesh for the density and further k-points of its own for the field's response): 12 s on 4 vCPUs (AMD EPYC).", "pydefect, image-charge correction: 2 s on 4 vCPUs (AMD EPYC).", "HSE06 ΔSCF core-level binding energy from a ground state and a spin-polarised core-hole run (32 atoms, 2×2×2 k-mesh): 8.7 min on 16 vCPUs (AMD EPYC).", "r²SCAN+rVV10 single point (2 atoms, 128 k-points): 5 s on 4 vCPUs (AMD EPYC).", "r²SCAN single point (2 atoms, 128 k-points): 3 s on 4 vCPUs (AMD EPYC).", "r²SCAN ΔSCF core-level binding energy from a ground state and a spin-polarised core-hole run (32 atoms, 2×2×2 k-mesh): 22 s on 16 vCPUs (AMD EPYC).", "Together these used 2.5 vCPU-hours."]}}